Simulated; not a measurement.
{"material": "amorphous Al₃₄Hf₃₄Y₃₂ oxynitride with 32% N", "family": "amorphous high-κ oxides", "design": {"base": "Al", "second": "Y", "second_percent": 32, "third": "Hf", "third_percent": 34, "fourth": null, "fourth_percent": 0, "nitrogen": 32}, "nominal_atomic_percent": {"Al": 13.94, "Hf": 13.94, "N": 18.88, "O": 40.13, "Y": 13.12}, "method": "One cell of this glass, which learned potentials quenched from the melt and DFT then relaxed. One cell's values scatter about the glass's. Springs kept the hot anions from pairing. So fast a quench leaves more disorder than a real glass has, and the composition may really crystallise or unmix. VASP then calculated the cells in r²SCAN+rVV10 at one k-point, without spin. A cell counts as relaxed if no force is over 0.15 eV/Å. A learned potential proposes how the ions follow a strain or a field, and directions in which it slides are pinned. That can leave one cell's modulus a fifth too high. The moduli are Voigt's averages, an upper bound. Neighbours are counted within 1.32 times the cation's usual distance to its three nearest anions, and their means are over the cations. The mean bond length averages each kind of bond's median. The formation energy is from the elements' crystals and molecules, whose runs had their own cutoff and k-meshes, with no correction. The electrons' responses are plain r²SCAN's. The spectrum is of independent electrons on a finer mesh, with the empty bands raised by HSE06's shift. Tauc's line is fitted where α is 30,000 to 200,000 per cm, and no gap is given where it ends well below the cells' lowest transitions. The index is at 633 nm, from ε∞ in a finite field, with that spectrum's dispersion.", "check_against_measurements": {"summary": "Against measurements on dense films and bulk glasses of oxides and oxynitrides, this method's mean error, and its root-mean-square error in a change, were: density 1% low and 5% (45 cases); Young's modulus 18% low and 21% (29 cases); index 1% high and 3% (34 cases); dielectric constant κ 3% low and 37% (76 cases); Tauc gap 13% low and 23% (31 cases, and 1 with no value). Over amorphous materials of all sorts, they were 1% high and 2% for 50 bond lengths, and 1% high and 13% for 53 coordination numbers. No formation energy or thermal conductivity was compared.", "properties": {"density": {"bar": "met", "least_change_taken_as_resolved": "12%"}, "Young's modulus": {"bar": "missed, with an error in a change of 21% (23% among films), against a bar of 11% and 64% for predicting no change", "least_change_taken_as_resolved": "26%"}, "refractive index": {"bar": "missed, with an error in a change of 4.1% among films, against a bar of 3.5% and 19% for predicting no change", "least_change_taken_as_resolved": "7%"}, "dielectric constant κ": {"bar": "missed, with an error in a change of 37% (45% among films), against a bar of 15% and 90% for predicting no change", "least_change_taken_as_resolved": "57%"}, "Tauc gap": {"bar": "missed, with an error in a change of 23%, against a bar of 9% and 39% for predicting no change", "least_change_taken_as_resolved": "26%"}, "mean bond length": {"bar": "missed, with an error in a change of 2.7% among films, against a bar of 2% and 22% for predicting no change", "least_change_taken_as_resolved": "4%"}, "mean coordination number": {"bar": "missed, with an error in a change of 13% (15% among films), against a bar of 10% and 69% for predicting no change", "least_change_taken_as_resolved": "17%"}}}, "atoms_in_the_cell": {"Al": 14, "Hf": 14, "N": 19, "O": 40, "Y": 13}, "density_g_per_cm3": 6.439, "youngs_modulus_gpa": 148.819, "mean_coordination": 5.415, "mean_bond_length_angstrom": 2.113, "formation_energy_ev_per_atom": -2.927, "static_dielectric_constant": 19.145, "refractive_index": 2.148, "tauc_gap_ev": 3.962, "bulk_modulus_gpa": 128.492, "shear_modulus_gpa": 56.933, "electronic_dielectric_constant": 4.423, "hse06_gap_between_levels_at_gamma_ev": 4.126, "failures": [], "structure_from_the_learned_potential": {"cubic_cell_side_angstrom": 10.869, "positions_angstrom": {"Al": [[10.343, 0.524, 5.127], [7.102, 7.42, 0.359], [9.559, 7.218, 1.528], [1.952, 6.328, 4.054], [9.167, 1.094, 8.386], [3.257, 9.373, 4.538], [2.503, 1.034, 2.816], [0.261, 8.426, 4.247], [10.191, 5.318, 4.718], [3.085, 0.524, 8.875], [8.808, 9.667, 3.308], [2.458, 8.476, 9.594], [5.842, 10.631, 3.809], [7.275, 4.746, 5.627]], "Hf": [[7.571, 4.57, 2.305], [4.449, 3.948, 7.544], [4.484, 6.005, 0.605], [7.402, 0.763, 1.583], [7.95, 9.971, 6.453], [8.489, 9.552, 9.692], [6.525, 7.814, 3.293], [7.0, 4.777, 9.291], [9.154, 2.768, 10.791], [6.324, 1.538, 9.176], [9.633, 3.926, 7.696], [10.439, 6.718, 9.652], [7.996, 6.988, 7.152], [1.621, 4.493, 1.76]], "N": [[8.963, 7.782, 10.713], [0.244, 6.285, 0.786], [2.759, 2.935, 2.683], [7.349, 10.813, 8.377], [3.756, 9.737, 9.259], [9.07, 8.559, 7.794], [9.104, 0.599, 3.734], [8.056, 2.719, 8.947], [6.255, 5.206, 7.122], [10.225, 8.535, 2.685], [7.837, 6.651, 2.095], [5.919, 1.014, 0.191], [9.331, 0.632, 6.611], [7.093, 9.789, 2.504], [8.969, 0.706, 0.174], [6.325, 0.067, 5.567], [8.773, 5.646, 8.509], [1.13, 7.676, 8.553], [6.042, 6.238, 10.251]], "O": [[5.401, 7.602, 1.583], [1.943, 0.388, 7.523], [5.427, 4.439, 1.779], [10.822, 4.523, 6.194], [2.915, 0.235, 4.383], [3.552, 8.807, 6.163], [10.493, 2.407, 8.977], [8.318, 2.63, 1.897], [0.871, 0.711, 2.245], [3.009, 4.42, 0.188], [6.043, 1.402, 3.108], [2.892, 6.026, 2.46], [4.336, 3.127, 5.701], [5.332, 3.468, 9.334], [0.402, 6.873, 5.107], [0.206, 3.157, 0.778], [3.04, 5.76, 5.26], [6.658, 3.967, 4.157], [4.543, 1.292, 8.07], [8.291, 3.417, 6.223], [4.81, 9.184, 3.731], [2.048, 8.232, 3.758], [3.222, 7.511, 0.023], [5.675, 6.401, 4.433], [8.014, 4.438, 0.24], [0.545, 1.887, 4.882], [2.453, 1.492, 10.212], [8.575, 6.008, 5.488], [3.634, 5.74, 7.89], [9.244, 4.372, 3.507], [10.238, 10.628, 9.103], [1.372, 9.351, 10.791], [0.794, 5.011, 3.558], [2.451, 3.403, 7.619], [8.109, 8.71, 4.725], [0.256, 9.794, 5.293], [6.385, 8.273, 6.999], [3.639, 0.341, 1.665], [0.363, 4.98, 8.797], [6.701, 9.034, 10.527]], "Y": [[5.017, 10.016, 7.316], [4.734, 6.894, 6.356], [0.524, 0.401, 0.142], [4.263, 2.41, 0.941], [0.363, 9.556, 7.515], [4.419, 4.371, 3.88], [10.403, 2.367, 2.977], [2.423, 1.856, 5.95], [4.796, 9.69, 0.475], [7.461, 1.879, 4.879], [1.562, 7.937, 1.495], [1.59, 3.403, 9.585], [1.573, 5.84, 7.125]]}}, "structure_relaxed_by_dft": {"cubic_cell_side_angstrom": 10.839, "positions_angstrom": {"Al": [[10.299, 0.547, 5.13], [7.092, 7.407, 0.388], [9.544, 7.171, 1.526], [1.969, 6.33, 4.043], [9.161, 1.107, 8.384], [3.246, 9.338, 4.551], [2.488, 1.022, 2.812], [0.256, 8.393, 4.269], [10.158, 5.29, 4.693], [3.082, 0.548, 8.83], [8.797, 9.624, 3.333], [2.45, 8.45, 9.575], [5.832, 10.568, 3.814], [7.149, 4.844, 5.513]], "Hf": [[7.544, 4.534, 2.268], [4.459, 3.925, 7.533], [4.471, 5.995, 0.609], [7.376, 0.72, 1.582], [7.95, 9.984, 6.45], [8.486, 9.542, 9.697], [6.544, 7.769, 3.327], [6.972, 4.789, 9.256], [9.121, 2.756, 10.75], [6.3, 1.525, 9.154], [9.565, 3.899, 7.616], [10.403, 6.691, 9.59], [8.009, 7.003, 7.082], [1.571, 4.534, 1.717]], "N": [[8.947, 7.756, 10.692], [0.265, 6.246, 0.779], [2.723, 2.921, 2.669], [7.316, 10.756, 8.363], [3.73, 9.726, 9.221], [9.089, 8.545, 7.776], [9.068, 0.594, 3.731], [8.021, 2.716, 8.911], [6.208, 5.175, 7.131], [10.201, 8.485, 2.697], [7.822, 6.619, 2.095], [5.886, 1.001, 0.19], [9.273, 0.733, 6.594], [7.082, 9.723, 2.544], [8.935, 0.673, 0.146], [6.307, 0.064, 5.562], [8.74, 5.64, 8.448], [1.146, 7.627, 8.527], [6.026, 6.254, 10.223]], "O": [[5.394, 7.549, 1.626], [1.92, 0.435, 7.504], [5.404, 4.419, 1.743], [10.802, 4.463, 6.142], [2.905, 0.221, 4.378], [3.502, 8.777, 6.186], [10.463, 2.402, 8.97], [8.274, 2.596, 1.862], [0.864, 0.685, 2.219], [2.977, 4.434, 0.181], [6.008, 1.356, 3.086], [2.899, 6.013, 2.453], [4.346, 3.117, 5.681], [5.308, 3.461, 9.351], [0.427, 6.851, 5.135], [0.203, 3.152, 0.758], [3.08, 5.747, 5.225], [6.619, 3.921, 4.08], [4.529, 1.321, 8.028], [8.183, 3.506, 6.181], [4.816, 9.097, 3.795], [2.04, 8.217, 3.766], [3.231, 7.544, 0.062], [5.865, 6.301, 4.566], [8.035, 4.448, 0.22], [0.554, 1.875, 4.849], [2.484, 1.521, 10.176], [8.582, 5.996, 5.43], [3.613, 5.717, 7.901], [9.23, 4.331, 3.466], [10.237, 10.605, 9.062], [1.332, 9.319, 10.74], [0.79, 5.055, 3.53], [2.431, 3.43, 7.568], [8.108, 8.662, 4.756], [0.203, 9.775, 5.293], [6.376, 8.252, 7.004], [3.601, 0.286, 1.662], [0.328, 4.962, 8.746], [6.703, 9.042, 10.569]], "Y": [[5.02, 9.987, 7.297], [4.718, 6.869, 6.393], [0.555, 0.427, 0.109], [4.228, 2.401, 0.902], [0.408, 9.517, 7.499], [4.377, 4.309, 3.835], [10.382, 2.343, 2.954], [2.422, 1.875, 5.919], [4.754, 9.626, 0.479], [7.424, 1.91, 4.876], [1.543, 7.959, 1.511], [1.576, 3.415, 9.533], [1.576, 5.787, 7.081]]}}, "run_times": ["melt and quench on the learned potential PET-MAD-S 1.6 (with VASP's single points, to correct its pressure), 6 runs (98 to 100 atoms): 5,736 to 8,109 s each on 4 vCPUs (AMD EPYC, Intel Xeon).", "r²SCAN+rVV10 relaxation in VASP, 6 runs (98 to 100 atoms): 288 to 606 s each on 16 vCPUs (AMD EPYC, Intel Xeon).", "r²SCAN response to a field in VASP, 4 runs (100 atoms): 1,252 to 1,715 s each on 16 vCPUs (AMD EPYC).", "r²SCAN+rVV10 force constants in VASP, 4 runs (100 atoms): 467 to 869 s each on 16 vCPUs (AMD EPYC, Intel Xeon).", "r²SCAN+rVV10 elastic constants in VASP, 6 runs (98 to 100 atoms): 808 to 1,021 s each on 16 vCPUs (AMD EPYC, Intel Xeon).", "HSE06 levels in VASP, 4 runs (100 atoms): 257 to 301 s each on 16 vCPUs (AMD EPYC).", "r²SCAN optical spectrum in VASP, 4 runs (100 atoms): 788 to 838 s each on 16 vCPUs (AMD EPYC)."]}